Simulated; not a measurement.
{"formula": "LaTi0.5Pd0.5O3", "space_group": "Pnma", "property": "random alloy", "of": {"alloy": "LaTi1-xPdxO3", "x": 0.5}, "method": {"name": "r²SCAN+U (U = 1.4 eV on Ti) on a special quasirandom cell of 80 atoms, at 0 K and without the entropy of mixing; the gap is HSE06's without spin–orbit coupling, from that cell's highest filled level to its lowest empty one", "program": "The DFT code, and icet 4.0 for the arrangement", "known_error": "In our tests on nine compounds of Pd, Pt or Ir without moments, none an oxide, fluoride or chloride, HSE06 missed the measured gap by 0.3 eV on average, either way."}, "notes": ["The gap is that of one small arrangement, whose outermost levels may lie on a few atoms, so it can differ in a larger cell.", "r²SCAN+U can choose the wrong magnetic order for an end member, or give one to a crystal that really has none.", "The distances are means over each shared site's 6 nearest atoms."], "caution": "Some of these results are doubtful; see the notes after them.", "structure": {"cell": {"a": 6.101, "b": 7.662, "c": 5.639}, "sites": [["La", "4c", 0.0688, 0.25, 0.4858], [{"Ti": 0.5, "Pd": 0.5}, "4a", 0, 0, 0], ["O", "4c", 0.4618, 0.25, 0.6002], ["O", "8d", 0.1943, 0.5495, 0.6888]], "relaxed_in": "r²SCAN+U", "starting_structure": "one between the relaxed LaTiO3 and LaPdO3, both begun in the structure of LaTiO3, which is a measured one from the Crystallography Open Database"}, "values": {"band_gap_eV": 2.19, "mixing_energy_meV_per_atom": -112.8, "interaction_parameter_eV_per_shared_site": -2.256, "formation_energy_eV_per_atom": -3.021, "net_spin_moment_μB_per_atom": 0.0, "density_g_per_cm3": 6.65, "volume_Å3_per_atom": 13.18, "volume_above_vegards_law_percent": 2.8, "mean_nearest_neighbour_distances_Å": {"Ti–O": 2.0, "Pd–O": 2.25}}, "ground_state": {"method": "r²SCAN+U", "program": "dft", "energy_above_hull_meV_per_atom": 110}, "notes_on_the_results": {"notes": ["Among measured and predicted phases the hull is of La2Ti2O7 (P2_1) and La2Pd2O5 (P4_2/m), and lies 223 meV per atom below the end members in this structure, from which the mixing energy is taken.", "The cell's spins were started in the antiferromagnetic order that was found for LaTiO3, with its ions' orbitals filled as in the end members. No other start was tried, so a lower state may exist, and a real alloy's spins may be disordered. The mixing energy is taken from each end member's own lowest state, which for LaPdO3 has no moments.", "The cell ended with next to no moment.", "A U can give moments to a compound with one d electron that really has none, as it does the metal SrVO₃, and VO₂, whose ions really pair. An end member here has similarly small moments, so the alloy's values may share that doubt.", "The structure is the supercell's average, in LaTiO3's symmetry, and the atoms lie up to 0.63 Å from its sites. A learned potential took the relaxation's first steps, and DFT finished it.", "The formation energy is relative to double hcp La, fcc Pd (ferromagnetic in r²SCAN, unlike the real metal; the moments lower that metal by about 10 meV per Pd atom), Ti's fitted energy and O₂'s fitted energy."]}, "run_times": {"this_property": ["r²SCAN+U single point, 11 runs (20 atoms): from 8 s (72 k-points, light settings) to 18 s (90 k-points, spin-polarised, light settings) on 4 vCPUs (AMD EPYC), summing to 2.7 min.", "r²SCAN+U single point, 20 runs (spin-polarised): from 9 s (20 atoms, 72 k-points, light settings) to 35 s (20 atoms, 150 k-points) on 16 vCPUs (AMD EPYC), summing to 6.9 min.", "r²SCAN+U search for the lowest filling of the orbitals, 2 runs (20 atoms, 18 k-points, spin-polarised, light settings): 11 to 94 s each on 4 vCPUs (AMD EPYC).", "r²SCAN+U relaxation, 3 runs (20 atoms, spin-polarised): from 22 s (36 k-points, 8 steps) to 52 s (72 k-points, 9 steps) on 16 vCPUs (AMD EPYC), summing to 1.7 min.", "r²SCAN+U single point with band energies, 2 runs (20 atoms, 150 k-points, spin-polarised): 21 s (bands at 43 k-points) and 26 s (bands at 96 k-points) on 16 vCPUs (AMD EPYC).", "The learned potential PET-MAD, first guess at the structure, which DFT may not use (20 atoms): 9 s on 4 vCPUs (AMD EPYC).", "r²SCAN single point, 2 runs (20 atoms): 26 s (96 k-points, light settings) and 51 s (36 k-points, spin-polarised) on 4 vCPUs (Intel Xeon).", "r²SCAN single point, 11 runs (spin-polarised): from 12 s (20 atoms, 96 k-points, light settings) to 87 s (20 atoms, 350 k-points) on 16 vCPUs, summing to 5.3 min.", "r²SCAN relaxation, 3 runs (20 atoms): from 30 s (350 k-points, 5 steps) to 63 s (150 k-points, spin-polarised, 6 steps) on 16 vCPUs (Intel Xeon), summing to 2.4 min.", "r²SCAN single point with band energies (20 atoms, 350 k-points, bands at 148 k-points): 17 s on 16 vCPUs (Intel Xeon).", "The learned potential PET-OMat, relaxations of the shaken end members, with the choice of their supercell (80 atoms): 38 s on 4 vCPUs (AMD EPYC).", "icet and the learned potential PET-OMat, search for a special quasirandom structure, and its relaxation to start DFT from (80 atoms): 83 s on 4 vCPUs (AMD EPYC).", "r²SCAN+U relaxation, unconverged (80 atoms, 48 k-points, spin-polarised, 6 steps): 26 min on 16 vCPUs (Intel Xeon).", "r²SCAN+U relaxation, 2 runs (80 atoms, 48 k-points, spin-polarised, 4 steps): 22 to 23 min each on 16 vCPUs (Intel Xeon).", "r²SCAN+U single point (80 atoms, 5×5×5 k-mesh): 4.3 min on 16 vCPUs (AMD EPYC).", "r²SCAN+U single point with band energies, 3 runs (80 atoms, 5×5×5 k-mesh): from 9.9 min (bands at 15 k-points) to 15 min (bands at 52 k-points) on 16 vCPUs (Intel Xeon), summing to 38 min.", "HSE06 single point with band energies (80 atoms, 8 k-points, bands at 3 k-points): 3.7 min on 32 vCPUs (Intel Xeon).", "Together these used 37 vCPU-hours.", "Its runs, timed or not, include those on its pure end members."]}}